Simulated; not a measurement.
{"formula": "Ca2MgPt2", "space_group": "Immm", "property": "surface energy and work function", "of": {"face": "(1 0 1)", "termination": "half a plane of Mg, with Ca at 0.77 Å beneath it as cut"}, "method": {"name": "r²SCAN on a slab", "program": "dft", "known_error": "In our r²SCAN tests, work functions were 0.2 eV too low on average and up to 0.7 (37 faces of 16 crystals), and five elements' mean surface energies within 21% of measurement; compounds' are untested."}, "notes": ["The surface stress is rough: in our test on one face of a metal, it went from 0.8 to 1.9 N/m with the mesh and the thickness.", "The cut leaves half of one plane on each side, and a face that ends in a whole plane can have very different values.", "The cut breaks 14.1 Ca–Mg (3.40 Å), 14.1 Ca–Pt (3.09 Å), 10.5 Ca–Ca (3.50 to 3.73 Å) and 7.0 Mg–Pt (2.66 Å) bonds per nm², for the two new faces together.", "The slab is bare and stoichiometric. A learned potential (PET-OMat) chose its cut and starting positions, from which r²SCAN relaxed it. A reconstruction may have been missed, and no other thickness was tried.", "The values leave out spin–orbit coupling."], "values": {"surface_energy_J_per_m2": 1.04, "work_function_eV": 2.99, "tensile_surface_stress_averaged_over_directions_N_per_m": 1.5, "outer_atoms_move_out_from_slab_middle_A": {"Mg": -0.06}}, "structure": {"cell": {"a": 4.3, "b": 5.833, "c": 8.762}, "sites": [["Ca", "4i", 0, 0, 0.3], ["Mg", "2b", 0, 0.5, 0.5], ["Pt", "4g", 0, 0.2677, 0]], "relaxed_in": "r²SCAN", "starting_structure": "a calculated one from the Materials Project", "slab": {"atoms": 40, "thickness_A": 15.4, "surface_cell": {"a": 5.83, "b": 9.76, "gamma": 90.0}}}, "ground_state": {"method": "r²SCAN", "program": "dft", "energy_above_hull_meV_per_atom": 0, "magnetic_order": "none"}, "notes_on_the_results": {"notes": ["Another cut of this face gives 1.06 J/m², as the mean of its two sides."]}, "run_times": {"this_property": ["The learned potential PET-OMat, first guess at the structure, which DFT may not use (5 atoms): 11 s on 4 vCPUs (Intel Xeon).", "The learned potential PET-OMat, screening and relaxations of candidate slabs, 3 runs (at most 112 atoms): from 25 s (1 face) to 96 s (12 faces) on 16 vCPUs, summing to 2.5 min.", "r²SCAN relaxation in a fixed cell, 5 runs (cell with vacuum): from 20 s (20 atoms, 63 k-points, 4 steps) to 59 s (40 atoms, 28 k-points, 4 steps) on 16 vCPUs (AMD EPYC), summing to 3.2 min.", "r²SCAN single point, 8 runs: from 24 s (10 atoms, 1,020 k-points) to 71 s (40 atoms, 60 k-points, cell with vacuum) on 16 vCPUs (AMD EPYC), summing to 5.2 min.", "r²SCAN single point, 2 runs (5 atoms): 30 s (1,700 k-points) and 57 s (1,950 k-points) on 4 vCPUs (AMD EPYC).", "Together these used 3.0 vCPU-hours.", "These runs were for 5 cuts of its faces together."]}}